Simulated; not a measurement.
{"formula": "CsAgTc2O8", "space_group": "C2/m", "property": "effective masses", "method": {"name": "r²SCAN without spin–orbit coupling or phonons, as the bare bands' conductivity masses, averaged over each edge's carriers at 300 K", "program": "The DFT code and BoltzTraP2 26.3.1"}, "notes": ["A carrier's mass is the harmonic mean over directions.", "The distance to the next band is the least at one k-point, among the states within 0.1 eV of the edge.", "Values are capped at 50 mₑ. A heavier mass is only rough, and the interpolation's noise can make it far too light.", "Coordinates of k are in the reciprocal axes of the conventional cell.", "The remaining notes are on the crystal's structure and ground state.", "r²SCAN puts Cu's and Ag's filled d levels too high, so such a compound's gap is typically 0.8 to 1.5 eV too narrow, and can close."], "caution": "Some of these results are doubtful; see the notes after them.", "structure": {"cell": {"a": 10.344, "b": 5.874, "c": 7.824, "beta": 116.43}, "sites": [["Cs", "2a", 0, 0, 0], ["Ag", "2d", 0, 0.5, 0.5], ["Tc", "4i", 0.2211, 0, 0.6697], ["O", "4i", 0.1578, 0, 0.4272], ["O", "4i", 0.406, 0, 0.7739], ["O", "8j", 0.1583, 0.2392, 0.7367]], "relaxed_in": "r²SCAN", "starting_structure": "a calculated one from the Alexandria database"}, "values": {"electron_mass_mₑ": 4.7, "electron_masses_by_direction_mₑ": {"along b": 3.9, "at 7° from a": 4.0, "at 7° from the normal to the ab plane": 7.8}, "electron_density_of_states_mass_mₑ": 6.8, "effective_density_of_conduction_states_at_300_K_per_cm3": 4.5e+20, "conduction_bottom_at": "zone-boundary point k = (0.5, 0.5, −0.5)", "distance_to_the_next_conduction_band_eV": 0.05, "hole_mass_mₑ": 6.6, "hole_masses_by_direction_mₑ": {"along b": 2.4, "at 19° from [101]": 45, "at 2° from [10−1]": "over 50"}, "hole_density_of_states_mass_mₑ": 11, "effective_density_of_valence_states_at_300_K_per_cm3": 9.4e+20, "valence_top_at": "zone-boundary point k = (0.5, 0.5, 0)", "distance_to_the_next_valence_band_eV": 0.45}, "ground_state": {"method": "r²SCAN", "program": "dft", "energy_above_hull_meV_per_atom": 23, "magnetic_order": "none"}, "notes_on_the_results": {"notes": ["Holes, whose edge lies at the zone-boundary point k = (0.5, 0.5, 0): 2.40 mₑ along b, 44.6 at 19° from [101] and 70 at 2° from [10−1], with a harmonic mean of 6.63. Their density-of-states mass, with all bands and valleys, is 11.2 mₑ. At the edge's own wavevector, the next band lies 0.63 eV lower. Among the states within 0.1 eV of the edge, that vertical distance falls to about 0.45 eV.", "The remaining notes are on the crystal's structure and ground state.", "The crystal's relaxation moved far from the starting structure."], "on_the_method": {"known_error": "We have no test on bands as narrow as its electrons' and holes', whose masses depend strongly on the functional, and whose real carriers often hop as small polarons."}}, "run_times": {"this_property": ["r²SCAN single point with band energies, 2 runs (12 atoms, 48 k-points): 7 s (bands at 20 k-points) and 22 s (bands at 72 k-points) on 4 vCPUs (Intel Xeon).", "r²SCAN single point with band energies, 3 runs (12 atoms, 48 k-points): from 8 s (bands at 289 k-points) to 10 s (bands at 320 k-points) on 16 vCPUs (Intel Xeon), summing to 27 s.", "BoltzTraP2, band interpolation and Boltzmann transport (12 atoms, 4 bands, 341 irreducible k-points): 5 s on 4 vCPUs (AMD EPYC).", "Together these used 9.5 vCPU-minutes."]}}